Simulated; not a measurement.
{"formula": "BaSi4O9", "space_group": "P321", "property": "point defect", "of": {"defect": "Al on Si's site", "site": ["Si", "1a", 0, 0, 0]}, "method": {"name": "r²SCAN supercell at one k-point, searched from several starting structures in PBEsol, relaxed in VASP, given its energies by single points in our DFT code, corrected for its size, and set against HSE06's band edges", "program": "VASP 6.6.1 for the supercells' structures, with our DFT code for their energies, our DFT code for the band edges and the permittivity, and pydefect 0.10.1 for the correction", "known_error": "Twenty-four acceptors' levels were 0.26 eV from measured ones on average, and mostly too deep, and localised holes were up to 0.8 eV too deep; formation energies were 0.5 eV off for Schottky and Frenkel pairs, nearly all in halides, and a like calculation of neutral oxygen vacancies was 0.8 eV off. All those tests but the oxygen vacancies' had VASP's energies for the supercells, and not our DFT code's. The cells weren't relaxed again in our DFT code, which would usually change the energies only slightly. A capture's relaxation and emission peak are more sensitive to that."}, "notes": ["The remaining notes are on the crystal's structure and ground state.", "The measured crystal that matches it was made under high pressure, and may be only metastable at normal pressure.", "A real form can lie above another if it is made at high pressure or temperature. DFT can also misrank two forms, as r²SCAN puts rutile above anatase, and hcp Co above bcc.", "The gap in r²SCAN is typically 20 to 30% too narrow, by our tests."], "caution": "Some of these results are doubtful; see the notes after them.", "values": {"host_band_gap_eV": 6.45, "stable_charges": [1, 0, -1], "transition_levels": [{"charges": "+1/0", "above_valence_band_eV": null, "below_conduction_band_eV": null}, {"charges": "0/-1", "above_valence_band_eV": 1.6, "below_conduction_band_eV": 4.86, "kind": "hole localised at the defect"}], "formation_energy_with_fermi_level_at_valence_band_top_eV": {"+2": null, "+1": null, "0": 1.16, "-1": 2.76}, "formation_energy_with_fermi_level_in_mid_gap_eV": -0.47, "growth_for_these_energies": {"favours_the_defect": "most", "chemical_potentials_from_elements_at_0_K_eV": {"Al": -6.95, "Si": -6.86}, "in_equilibrium_with": ["the phases into which the crystal would decompose, in its place", "O₂ gas at 1000 K and 1 bar", "solid SiO₂ from the Materials Project", "solid BaSi₂O₅ from the Materials Project", "solid BaAl₂Si₂O₈ from the Materials Project"]}, "unpaired_electrons": {"+1": null, "0": 1, "-1": 0}, "capture_of_a_carrier": {"charge_before": 0, "captures": "electron", "zero_phonon_line_eV": 4.86, "relaxation_energy_eV": 1.54, "mean_phonon_energy_meV": 76, "huang_rhys_factor": 20.4, "classical_barrier_to_nonradiative_capture_eV": 1.78, "emission_peak_if_radiative_eV": 3.32, "emission_width_at_300_K_eV": 0.85}}, "structure": {"cell": {"a": 11.266, "c": 4.487}, "sites": [["Ba", "3e", 0.3343, 0, 0], ["Si", "1a", 0, 0, 0], ["Si", "2d", "1/3", "2/3", 0.9032], ["Si", "3f", 0.8188, 0, 0.5], ["Si", "6g", 0.1477, 0.6649, 0.4125], ["O", "3f", 0.5289, 0, 0.5], ["O", "6g", 0.0713, 0.1491, 0.7657], ["O", "6g", 0.1114, 0.7863, 0.33], ["O", "6g", 0.186, 0.6018, 0.1308], ["O", "6g", 0.2586, 0.7406, 0.6759]], "relaxed_in": "r²SCAN", "starting_structure": "a measured one from the Crystallography Open Database"}, "ground_state": {"method": "r²SCAN", "program": "our DFT code", "energy_above_hull_meV_per_atom": 30, "magnetic_order": "none"}, "notes_on_the_results": {"notes": ["Charges from +3 to −1 were calculated, in a supercell of 126 atoms whose images lie 11.3 Å apart. There, at one mean-value k-point, away from Γ, VASP relaxed 17 defect structures with PBEsol, and then, with r²SCAN, the best at each charge that the defect held. A relaxation stops, often at its first step in the second functional, once it is predicted to gain under 4 meV more in the first or 8 meV in the second, and that gain is counted. One that runs out of steps may have up to 50 meV left. The size correction (after Kumagai and Oba) uses a static permittivity of 8.3 to 9.2 by axis. Of three sites it is on the one that is lowest at a charge of −1, by 0.50 and 0.51 eV in PBEsol. Its other charges were started only there, and on another site its levels may differ. Of the four sites that Si has, only three were calculated.", "Aligned by the mean electrostatic potential, HSE06's valence-band top lies 0.86 eV below r²SCAN's, and its conduction-band bottom 0.31 eV above r²SCAN's, whose gap is 5.29 eV with the supercell's settings. Unless it is said below, a deep level stays put while those edges move, so its depth changes by that edge's shift.", "The formation energies and levels are from single points in our DFT code with r²SCAN, at the same k-point, on the structures that VASP relaxed: the perfect cell's and the defect's at charges of +3, +2, +1, 0 and −1, and also as the trapped hole distorts it. The elements' energies are our DFT code's too, as the chemical potentials are. The structures, the spins, the orbitals that decide which states count and the relaxation that follows a capture are VASP's. So are r²SCAN's own gap and band edges above, and the energy by which the perfect crystal traps a carrier, which therefore compares only roughly with the energies here.", "The level (+1/0) isn't settled, since if the localised hole comes out too deep, it comes out too near the valence band. At the level (0/−1) the hole is localised on a single O (one with 1 Al, 1 Ba and 1 Si neighbours). Its energy is taken from the orbital that it empties, in the distorted cell with that orbital filled, since r²SCAN would spread it out, and moves with the valence-band top from r²SCAN to HSE06.", "At a charge of −1, it has 6 O at 1.90 Å, where Si had 6 O at 1.80 Å. At a charge of +1, it has 5 O at 1.79 to 1.88 Å, where Si had 6 O at 1.80 Å (of which 1 O is now 2.60 Å away), and lies 0.3 Å off the site, and 2 O atoms have moved 0.7 Å off their sites, and two O have formed a bond of 1.52 Å. At a charge of 0 the defect has the localised hole. 67% of its orbital is on one O, with 24% on another O nearby. The first O's bond to Si, of 1.60 Å, lengthens by 0.07 Å, its bond to Al, of 1.90 Å, lengthens by 0.22 Å, and its bond to Ba, of 2.70 Å, lengthens by 0.19 Å.", "These energies put the crystal 30 meV per atom above its competing phases of other formulas, which is within the functional's error, so it is taken as level with them, which narrows the chemical potentials' range or fixes them.", "At a charge of 0 the defect can capture an electron from the conduction-band bottom, which frees 4.86 eV. The atoms then move, by 3.0 amu^½ Å in mass-weighted distance, and give 1.54 eV to phonons, so the emission peaks at 3.32 eV. Of that relaxation, 0.36 eV is the correction for the cell's size, mostly for the ions' polarisation beyond it. The motion and its forces are only those within the cell. By the forces that set off that motion, the phonons' mean energy is 76 meV, and so the Huang–Rhys factor is 20. That makes the band 0.80 eV wide at half its height in the cold, and 0.85 eV at 300 K. The two states' parabolas cross 1.8 eV up, which is the classical barrier to capture without light. Any error in HSE06's gap passes into these energies. Stiff modes rule the phonons' mean energy, so the Huang–Rhys factor is a lower bound. In our tests in GaN, this method's emission peaks were 0.15 to 0.9 eV too low.", "By this method a hole also traps itself in the perfect crystal, by 0.83 eV, so no more than the rest of its depth binds it to the defect.", "O₂ is taken as no richer than at 1000 K and 1 bar, and all else is at 0 K. With the Fermi level less than 3.69 eV below the conduction-band bottom its energy is below zero, so it would form until it had pushed the Fermi level back.", "The charge 0 may not be stable, since its hole moves with a band edge that may lie far beyond HSE06's. This Al has no valence electron left to give once the defect's charge is −1, so at +1 the further holes are on the host's atoms. Only the nearest neighbours are listed, so longer bonds may be left out. HSE06 often makes so wide a gap too narrow, by a few tenths of an eV or, in the widest, by over 2 eV, so levels may lie further from one edge or both than is given, and one just inside the true gap may be missed. The edges' error also passes into the formation energies of charged states, and of those with a shallow or localised carrier.", "With two or more holes, this defect may have a lower structure than the search found, since two O atoms can then bond, and not every pair was tried. So the values that this is likeliest to change aren't given, and the others are for the structures that were found.", "The remaining notes are on the crystal's structure and ground state.", "The crystal's relaxation began in space group P3 with 42 atoms in the primitive cell, and ended within 0.03 Å of the higher symmetry of space group P321.", "Another structure of this formula, one from the Materials Project in space group P-6c2, lies 21 meV per atom below the crystal."]}, "run_times": {"this_property": ["Our DFT code, r²SCAN single point, 8 runs: from 40 s (126 atoms, 1 k-point, charged cell) to 87 s (126 atoms, 1 k-point, spin-polarised, charged cell) on 4 vCPUs, summing to 7.7 min.", "Our DFT code, HSE06 single point with band energies (42 atoms, 20 k-points, bands at 1 k-point): 3.0 min on 16 vCPUs (AMD EPYC).", "Our DFT code, r²SCAN single point with band energies (42 atoms, 45 k-points, bands at 4 k-points): 14 s on 16 vCPUs (AMD EPYC).", "Our DFT code, r²SCAN DFPT Γ-point phonons, permittivity and Born charges with their ground state (42 atoms, 20 k-points, further k-points of its own for the field's response): 2.5 min on 16 vCPUs (AMD EPYC).", "pydefect, finite-size charge corrections, 24 runs: 2 to 5 s each on 4 vCPUs, summing to 70 s.", "Our DFT code, r²SCAN single point with band energies (42 atoms, 45 k-points, bands at 13 k-points): 69 s on 4 vCPUs (Intel Xeon).", "Its runs, timed or not, include those on the perfect crystal, and any on an element, but not those behind its hull of competing phases."]}}